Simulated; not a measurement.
{"formula": "Rb2TlBi", "space_group": "P2_1/m", "property": "phonon spectrum", "method": {"name": "harmonic phonons by finite displacements in r²SCAN+rVV10", "program": "The DFT code for the forces and phonopy 4.13 for the interpolation, with our own scripts for the force constants and sums", "known_error": "In our tests of r²SCAN on insulators without moments, the highest optical frequency at Γ, without any longitudinal shift, was typically 1.3% from the measured one (91 crystals) and the entropy at 298 K 1.2% (62), with nine in ten within about 6 and 4%, but one soft polar mode was 30% too low."}, "notes": ["The force constants are from frozen waves at 8 distinct wavevectors, on a superlattice that is at least 9 Å across.", "The LO–TO splitting is from Born charges and ε∞ found by perturbation theory with r²SCAN.", "The optical frequencies at Γ are without the shift of the longitudinal modes.", "On a superlattice under 10 Å across the displacements may be off by 5% or more, since it has few of the long waves on which they rest.", "The sums over the modes are given whether or not the crystal survives to each temperature, and leave out anharmonicity and thermal expansion.", "An instability between the calculated wavevectors could be missed, as could a weak one to a uniform strain.", "The Debye temperature is that of a Debye spectrum with the same mean frequency, and can lie far from the usual one, which rests on the sound waves.", "The dispersion's lines are in the reciprocal axes of the conventional cell, and run from Γ up to the wave that doubles the primitive cell. A point with * is interpolated, which is least sure for the lowest branches, and can make a real mode imaginary. At ζ = 0 the longitudinal modes have their shift for that direction. On a superlattice under 10 Å across, a low mode with * can be off by half or more, as one was in our test of HfVGe.", "Wavevectors q are in the reciprocal axes of the conventional cell.", "The vibrations are calculated without spin–orbit coupling, which can shift them with such heavy atoms.", "The remaining notes are on the crystal's structure and ground state.", "The ground state's two gaps alone don't show whether spin–orbit coupling has inverted the bands.", "Without spin–orbit coupling, the gap in r²SCAN+rVV10 of a compound of Pb, Bi or Po can be far wider than the real one, as it is in PbTe and Bi₂Te₃.", "With spin–orbit coupling a gap in r²SCAN+rVV10 is usually too narrow, unless the bands are inverted, so it needn't be nearer the real one than the gap without."], "values": {"has_imaginary_modes": false, "highest_frequency_cm-1": 104, "optical_frequencies_at_gamma_cm-1": [23, 32, 35, 35, 41, 51, 55, 56, 58, 62, 62, 65, 71, 72, 74, 80, 80, 84, 92, 102, 102], "highest_longitudinal_frequency_at_gamma_cm-1": 103, "frequencies_at_zone_boundary_cm-1": {"q = (1/2, 0, 1/2)": [13, 19, 20, 30, 34, 35, 37, 38, 46, 56, 56, 58, 61, 65, 66, 68, 72, 77, 80, 81, 84, 90, 99, 104], "q = (0, 0, 1/2)": [14, 18, 23, 23, 25, 28, 37, 37, 53, 54, 56, 60, 60, 60, 66, 67, 73, 77, 83, 85, 88, 88, 101, 103], "q = (1/2, 0, 0)": [21, 22, 24, 25, 30, 30, 37, 39, 51, 53, 59, 61, 62, 62, 63, 70, 72, 76, 78, 81, 87, 88, 101, 102], "q = (1/2, 1/2, 1/2)": [27, 27, 34, 34, 41, 41, 45, 45, 52, 52, 59, 59, 62, 62, 66, 66, 76, 76, 80, 80, 91, 91, 100, 100], "q = (0, 1/2, 0)": [28, 28, 35, 35, 43, 43, 44, 44, 55, 55, 59, 59, 63, 63, 66, 66, 69, 69, 77, 77, 94, 94, 101, 101], "q = (1/2, 1/2, 0)": [30, 30, 36, 36, 39, 39, 41, 41, 56, 56, 57, 57, 63, 63, 65, 65, 77, 77, 79, 79, 93, 93, 99, 99], "q = (0, 1/2, 1/2)": [34, 34, 34, 34, 36, 36, 43, 43, 54, 54, 58, 58, 64, 64, 67, 67, 74, 74, 76, 76, 94, 94, 100, 100]}, "dispersion_cm-1": {"(ζ, 0, 0)": {"ζ = 0": [0, 0, 0, 23, 32, 35, 36, 41, 51, 55, 56, 58, 62, 65, 65, 71, 72, 79, 80, 80, 84, 92, 102, 102], "ζ = 1/8*": [6, 7, 12, 24, 31, 34, 37, 41, 51, 56, 57, 58, 62, 63, 65, 71, 73, 78, 79, 81, 84, 91, 102, 102], "ζ = 1/4*": [12, 14, 21, 25, 29, 31, 38, 39, 50, 56, 57, 59, 61, 63, 65, 70, 74, 76, 79, 81, 85, 90, 102, 102], "ζ = 3/8*": [17, 19, 24, 27, 28, 30, 37, 39, 50, 54, 58, 60, 61, 63, 64, 70, 73, 75, 78, 81, 86, 89, 101, 102], "ζ = 1/2": [21, 22, 24, 25, 30, 30, 37, 39, 51, 53, 59, 61, 62, 62, 63, 70, 72, 76, 78, 81, 87, 88, 101, 102]}, "(0, ζ, 0)": {"ζ = 0": [0, 0, 0, 23, 32, 35, 35, 41, 51, 55, 56, 58, 62, 62, 65, 71, 72, 74, 80, 80, 92, 100, 102, 102], "ζ = 1/8*": [6, 14, 18, 24, 33, 33, 36, 41, 51, 56, 56, 62, 62, 65, 66, 71, 71, 73, 78, 79, 93, 99, 100, 103], "ζ = 1/4*": [16, 25, 27, 29, 33, 35, 37, 43, 52, 55, 56, 61, 67, 67, 67, 70, 70, 71, 75, 79, 94, 97, 98, 104], "ζ = 3/8*": [26, 28, 28, 35, 37, 39, 44, 45, 53, 55, 57, 60, 62, 65, 68, 68, 70, 73, 76, 77, 93, 95, 99, 103], "ζ = 1/2": [28, 28, 35, 35, 43, 43, 44, 44, 55, 55, 59, 59, 63, 63, 66, 66, 69, 69, 77, 77, 94, 94, 101, 101]}, "(0, 0, ζ)": {"ζ = 0": [0, 0, 0, 23, 32, 35, 36, 41, 51, 55, 56, 58, 62, 62, 65, 71, 72, 80, 80, 84, 84, 92, 102, 102], "ζ = 1/8*": [4, 6, 7, 23, 32, 34, 36, 41, 51, 55, 56, 58, 62, 62, 65, 71, 72, 79, 81, 84, 84, 91, 102, 102], "ζ = 1/4*": [8, 12, 15, 21, 31, 31, 36, 40, 52, 56, 56, 58, 61, 62, 65, 70, 72, 78, 82, 84, 85, 91, 101, 103], "ζ = 3/8*": [12, 18, 19, 21, 28, 30, 36, 39, 52, 55, 56, 59, 60, 61, 65, 69, 73, 77, 83, 85, 87, 90, 101, 103], "ζ = 1/2": [14, 18, 23, 23, 25, 28, 37, 37, 53, 54, 56, 60, 60, 60, 66, 67, 73, 77, 83, 85, 88, 88, 101, 103]}}, "density_of_states": {"bin_width_cm-1": 10, "percent_of_modes": [0, 3, 10, 14, 6, 15, 17, 17, 2, 11, 4]}, "mean_frequency_cm-1": 60, "mean_frequency_by_element_cm-1": {"Rb": 63, "Tl": 54, "Bi": 58}, "debye_temperature_of_the_mean_frequency_K": 114, "widest_gap_cm-1": 0, "zero_point_energy_meV_per_atom": 11.1, "vibrational_free_energy_meV_per_atom": {"50 K": 7, "100 K": -6, "200 K": -49, "298 K": -104, "600 K": -318, "1000 K": -661}, "vibrational_entropy_J_per_K_mol_atoms": {"50 K": 17.2, "100 K": 32.2, "200 K": 48.8, "298 K": 58.7, "600 K": 76.1, "1000 K": 88.8}, "isochoric_heat_capacity_J_per_K_mol_atoms": {"50 K": 19.3, "100 K": 23.3, "200 K": 24.5, "298 K": 24.7, "600 K": 24.9, "1000 K": 24.9}, "isochoric_specific_heat_at_298_K_J_per_g_K": 0.169, "mean_on_site_force_constant_N_per_m": {"Rb": 21, "Tl": 45, "Bi": 52}, "rms_displacement_along_one_axis_at_298_K_Å": {"Rb": 0.188, "Tl": 0.182, "Bi": 0.171}, "rms_displacement_along_one_axis_at_0_K_Å": {"Rb": 0.059, "Tl": 0.046, "Bi": 0.044}, "rms_displacement_by_axis_at_298_K_Å": {"Rb": {"a": 0.187, "b": 0.193, "c": 0.184}, "Tl": {"a": 0.173, "b": 0.169, "c": 0.193}, "Bi": {"a": 0.179, "b": 0.15, "c": 0.178}}}, "structure": {"cell": {"a": 7.432, "b": 4.839, "c": 10.586, "beta": 109.92}, "sites": [["Rb", "2e", 0.2158, 0.25, 0.428], ["Rb", "2e", 0.7266, 0.25, 0.9256], ["Tl", "2e", 0.6442, 0.25, 0.2837], ["Bi", "2e", 0.1494, 0.25, 0.7839]], "relaxed_in": "r²SCAN+rVV10", "starting_structure": "a guess, made by putting other elements into another crystal's structure, and relaxing or resizing it with learned potentials"}, "ground_state": {"method": "r²SCAN+rVV10", "program": "dft", "energy_above_hull_meV_per_atom": 0, "magnetic_order": "none"}, "notes_on_the_results": {"notes": ["The zone's boundary is listed only where a wave doubles the cell. The softest mode there has 40% of its kinetic energy on Tl, 37% on Bi and 23% on Rb, and moves the atoms mostly along b.", "The spectrum has no gap wider than 6 cm⁻¹."]}, "run_times": {"this_property": ["r²SCAN+rVV10 single point, 65 runs: from 10 s (8 atoms, 192 k-points) to 95 s (16 atoms, 96 k-points) on 16 vCPUs, summing to 46 min.", "r²SCAN DFPT permittivity and Born charges with their ground state (8 atoms, 120 k-points, 280-point k-mesh for the density and further k-points of its own for the field's response): 2.6 min on 16 vCPUs (Intel Xeon).", "phonopy, phonon spectrum and thermal properties from given force constants (8 atoms): 2 s on 4 vCPUs (AMD EPYC).", "phonopy, phonon density of states from given force constants (8 atoms): 2 s on 4 vCPUs (AMD EPYC).", "phonopy, phonon dispersion from given force constants (8 atoms): 2 s on 4 vCPUs (AMD EPYC).", "Together these used 13 vCPU-hours."]}}